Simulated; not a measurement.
{"formula": "BaPtV2O8", "space_group": "P-3", "property": "orbital make-up of the electronic states", "method": {"name": "r²SCAN, with Löwdin's projections of the states", "program": "our DFT code", "known_error": "In our tests on 61 crystals, our DFT code and VASP agreed within 0.05 eV on a centre and 1 point on a share nine times in ten, but another choice of orbitals often changes a share by 10 to 60% of itself, and typically moves a centre by 0.1 eV, or by 0.3 for an early metal's d and 0.7 for a metal's p."}, "notes": ["Our DFT code projects the states on free atoms' orbitals, made orthogonal by Löwdin's method, and our own script averages over energy, so counts and shares are approximate.", "A shell's centre is the mean energy of the middle 80% of its filled states, over all its element's atoms, and its marks are the means around their 10% and 90% points. Its count includes its share of the bonds, so a formally empty shell has one too.", "What a shell has below the lowest energy that is counted, as in the 2s bands of N, O and F, is left out, so its count can be short.", "Energies are from the valence-band top, and states are counted down to −12 eV, or −17 for Ba 5p. A shell may have gaps between its marks, so its centre is a mean and needn't be a level. Weight in a distant band can pull a mark far out, and the centre too.", "The shares of the highest filled and the lowest empty state are means over any states that are degenerate with them. Those within 0.3 eV can differ, since a flatter band nearby can outweigh that state.", "The rest of the states lies in shells that aren't named, such as most elements' outer s, or in no orbital, as between the atoms. Most metals' empty p shells aren't projected on, so their neighbours' counts and shares take in part of that weight.", "The empty d shell of Ba is projected on for the shares, and not for the counts.", "The d shell of Ba is wide enough to take in part of the neighbours' states, so its weight in the filled states can be too high.", "These states are calculated without spin–orbit coupling, which would split Ba 5p and Pt 5d.", "The remaining notes are on the crystal's structure and ground state.", "In our tests on thirteen oxides of pentavalent V, the gap in r²SCAN was from 13% narrower than the measured one to 30% wider, and more often wider.", "With spin–orbit coupling a gap in r²SCAN is usually too narrow, so it needn't be nearer the real one than the gap without."], "values": {"filled_shells": {"Ba 5p": {"electrons_per_atom": 5.9, "centre_eV": -10.77, "lower_mark_eV": -10.8, "upper_mark_eV": -10.3}, "Pt 5d": {"electrons_per_atom": 7.4, "centre_eV": -3.58, "lower_mark_eV": -6.3, "upper_mark_eV": -0.2}, "V 3d": {"electrons_per_atom": 3.0, "centre_eV": -3.43, "lower_mark_eV": -5.6, "upper_mark_eV": -1.6}, "O 2p": {"electrons_per_atom": 4.8, "centre_eV": -2.75, "lower_mark_eV": -5.5, "upper_mark_eV": -0.8}}, "shares_within_0.3_eV_of_the_valence_band_top_percent": {"O 2p": 53, "Pt 5d": 39, "V 3d": 4, "Ba 5d": 1, "the rest": 3}, "shares_within_0.3_eV_of_the_conduction_band_bottom_percent": {"V 3d": 39, "Pt 5d": 26, "O 2p": 25, "Ba 5d": 1, "the rest": 9}, "shares_of_the_highest_filled_state_percent": {"O 2p": 59, "Pt 5d": 35, "V 3d": 4, "the rest": 2}, "shares_of_the_lowest_empty_state_percent": {"V 3d": 43, "Pt 5d": 25, "O 2p": 23, "Ba 5d": 1, "the rest": 9}}, "structure": {"cell": {"a": 5.182, "c": 7.446}, "sites": [["Ba", "1a", 0, 0, 0], ["Pt", "1b", 0, 0, 0.5], ["V", "2d", "1/3", "2/3", 0.2747], ["O", "2d", "1/3", "2/3", 0.0525], ["O", "6g", 0.0439, 0.3184, 0.3352]], "relaxed_in": "r²SCAN", "starting_structure": "a calculated one from the Alexandria database"}, "ground_state": {"method": "r²SCAN", "program": "our DFT code", "energy_above_hull_meV_per_atom": 12, "magnetic_order": "none"}, "notes_on_the_results": {"notes": ["The highest energy at which Ba 5p holds most of the states is −10.63 eV, and the next band begins 4.15 eV above that."]}, "run_times": {"this_property": ["Our DFT code, r²SCAN single point with density of states, 2 runs (12 atoms, 144 k-points, 1,352-point k-mesh for the density of states): 17 to 18 s each on 16 vCPUs (AMD EPYC).", "Of these, the runs added for the analysis of the shells (methods run: r²SCAN) used 4.5 vCPU-minutes.", "Of these, the runs added for the analysis of the band edges (methods run: r²SCAN) used 4.8 vCPU-minutes.", "A calculation may also rest on runs that weren't added for it."]}}